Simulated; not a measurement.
{"formula": "LaGdCu2O2Se2", "space_group": "P4mm", "property": "band gap", "method": {"name": "HSE06, without phonons or spin–orbit coupling", "program": "dft", "known_error": "In our tests on 80 compounds of Cu or Ag, HSE06 missed the measured gap by 0.35 eV on average, and was usually too narrow."}, "notes": ["Whether the gap is direct is judged in the zone of the magnetic cell, which is twice as large as the crystal's primitive cell and folds its bands.", "HSE06 with spin–orbit coupling isn't set up here for magnets.", "The remaining notes are on the crystal's structure and ground state.", "r²SCAN binds monovalent Cu in oxides too weakly against divalent Cu and the metal, by about 0.1 eV for each Cu atom in our test against measurement. So it makes Cu₂O unstable against CuO and Cu, though the real one is stable.", "r²SCAN can choose the wrong magnetic order, or give one to a crystal that really has none."], "values": {"band_gap_eV": 2.43, "gap_type": "direct", "least_direct_gap_eV": 2.43, "band_gap_with_spin_orbit_eV": null}, "structure": {"cell": {"a": 3.984, "c": 8.78}, "sites": [["La", "1a", 0, 0, 0], ["Gd", "1b", 0.5, 0.5, 0.2726], ["Cu", "2c", 0.5, 0, 0.6335], ["O", "2c", 0.5, 0, 0.1459], ["Se", "1a", 0, 0, 0.4628], ["Se", "1b", 0.5, 0.5, 0.8076]], "relaxed_in": "r²SCAN", "starting_structure": "a calculated one from the Open Quantum Materials Database"}, "ground_state": {"method": "r²SCAN", "program": "dft", "energy_above_hull_meV_per_atom": 7, "band_gap_eV": 1.78, "magnetic_order": "antiferromagnetic"}, "run_times": {"this_property": ["HSE06 single point with band energies (16 atoms, 32 k-points, bands at 1 k-point, spin-polarised): 81 s on 16 vCPUs (Intel Xeon)."]}}